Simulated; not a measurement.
{"formula": "Tl3PmDy2S6", "space_group": "C2/m", "property": "Bader charges", "method": {"name": "r²SCAN+rVV10, with Bader's analysis of the density", "program": "our DFT code", "known_error": "In our tests on ten compounds of lanthanides with 4f in the core, our DFT code's charge on the lanthanide was 0.03 to 0.08 e higher than VASP's, and no other element's differed by more."}, "notes": ["A Bader charge is not an oxidation state: in a salt it's usually smaller, and in an alloy it also counts how the atoms share the space.", "Our own script averages the atoms' charges, and gives any maximum of the density on a bond between two like atoms of a non-metal or metalloid to those atoms.", "The values leave out spin–orbit coupling.", "The remaining notes are on the crystal's structure and ground state.", "Pm and Dy are calculated as trivalent, with their 4f electrons held in the core, so those moments and levels are left out. Their PAW files are pslibrary's, regenerated with an added f projector that was set by agreement with VASP.", "The gap in r²SCAN+rVV10 is typically 20 to 30% too narrow, by our tests.", "The ground state's values with spin–orbit coupling are our DFT code's without it, plus the changes that VASP finds in r²SCAN, since our DFT code can't add it with our PAW files that hold 4f electrons in the core."], "structure": {"cell": {"a": 6.976, "b": 12.08, "c": 7.804, "beta": 107.33}, "sites": [["Tl", "2a", 0, 0, 0], ["Tl", "4g", 0, 0.3346, 0], ["Pm", "2d", 0, 0.5, 0.5], ["Dy", "4h", 0, 0.1667, 0.5], ["S", "4i", 0.226, 0, 0.7007], ["S", "8j", 0.238, 0.3295, 0.7024]], "relaxed_in": "r²SCAN+rVV10", "starting_structure": "a calculated one from the Alexandria database"}, "values": {"mean_charges_e": {"Tl": 0.61, "Pm": 1.94, "Dy": 1.95, "S": -1.28}, "mean_basin_volumes_Å3": {"Tl": 29.6, "Pm": 18.3, "Dy": 15.7, "S": 29.2}}, "ground_state": {"method": "r²SCAN+rVV10", "program": "our DFT code", "energy_above_hull_meV_per_atom": 2, "magnetic_order_without_4f_moments": "none"}, "repeats": [{"of": "Bader's analysis", "report": ["The program critic2 divided VASP's r²SCAN+rVV10 density of our DFT code's structure among the atoms by Bader's method.", "Bader charges, in e, as each element's mean: Tl +0.61, Pm +1.89, Dy +1.88 and S −1.25.", "The f projector that our DFT code uses for Pm and Dy was set by agreement with VASP, so the two codes aren't wholly independent here."]}], "run_times": {"this_property": ["Our DFT code, r²SCAN+rVV10 single point with Bader charges (12 atoms, 135 k-points): 14 s on 16 vCPUs (Intel Xeon)."]}}